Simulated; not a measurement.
{"formula": "CaMg14FeO16", "space_group": "Pmmm", "property": "infrared spectrum", "method": {"name": "r²SCAN+U (U = 2.5 eV on Fe), from the harmonic vibrations at Γ and the Born charges, with those charges from Berry phases, and with the electronic permittivity in HSE06", "program": "dft", "known_error": "In our tests of r²SCAN on 200 measured infrared and Raman lines of 41 crystals, half of the frequencies were within 1.6% and nine in ten within 7%, soft ones worst, but no intensity was compared with a measurement; none of those tests was on a magnet."}, "notes": ["By symmetry, the optical modes are 12Ag + 6B1g + 6B2g + 12B3g, seen in Raman spectra alone; 19B1u + 19B2u + 17B3u, seen in infrared spectra alone; and 2Au, seen in neither.", "Only a few kinds of bond are examined in naming a mode's motion, so it may also stretch others.", "The lines are at their harmonic, transverse frequencies. Stability away from Γ wasn't calculated. Intensities are areas, averaged over directions and for a mole of the formula as it's written. A relative one has the largest as 100, and is null where symmetry forbids the line. Brackets give the direction of the field that is absorbed. Only the main shares of the kinetic energy are given.", "The remaining notes are on the crystal's structure and ground state.", "In our tests on oxides, the gap in r²SCAN with a U missed measured ones by 0.5 eV on average, and was about as often too wide as too narrow.", "r²SCAN+U can choose the wrong magnetic order, or give one to a crystal that really has none."], "caution": "Some of these results are doubtful; see the notes after them.", "values": {"infrared_active_lines": 55, "strongest_line_cm-1": 333, "its_intensity_km_per_mol": 4143, "total_intensity_km_per_mol": 19624, "highest_polar_longitudinal_frequency_cm-1": 724, "lines": [{"frequency_cm-1": 178, "symmetry": "B1u (∥ c)", "relative_intensity": 0, "raman_active": false, "kinetic_energy": "Fe 54%, Mg 21%"}, {"frequency_cm-1": 180, "symmetry": "B3u (∥ a)", "relative_intensity": 0, "raman_active": false, "kinetic_energy": "Fe 51%, Mg 28%, O 19%"}, {"frequency_cm-1": 181, "symmetry": "B2u (∥ b)", "relative_intensity": 0, "raman_active": false, "kinetic_energy": "Fe 32%, Mg 30%, O 21%"}, {"frequency_cm-1": 188, "symmetry": "B3u (∥ a)", "relative_intensity": 0, "raman_active": false, "kinetic_energy": "Ca 36%, Mg 35%, O 21%"}, {"frequency_cm-1": 207, "symmetry": "B2g", "relative_intensity": null, "raman_active": true, "kinetic_energy": "Mg 75%, O 25%"}, {"frequency_cm-1": 212, "symmetry": "B1g", "relative_intensity": null, "raman_active": true, "kinetic_energy": "Mg 74%, O 26%"}, {"frequency_cm-1": 213, "symmetry": "B3g", "relative_intensity": null, "raman_active": true, "kinetic_energy": "Mg 75%, O 25%"}, {"frequency_cm-1": 216, "symmetry": "B3g", "relative_intensity": null, "raman_active": true, "kinetic_energy": "Mg 71%, O 29%"}, {"frequency_cm-1": 223, "symmetry": "B1u (∥ c)", "relative_intensity": 3, "raman_active": false, "kinetic_energy": "Mg 40%, Fe 25%, O 20%"}, {"frequency_cm-1": 239, "symmetry": "B3g", "relative_intensity": null, "raman_active": true, "kinetic_energy": "Mg 81%, O 19%"}, {"frequency_cm-1": 245, "symmetry": "B2u (∥ b)", "relative_intensity": 0, "raman_active": false, "kinetic_energy": "Mg 67%"}, {"frequency_cm-1": 252, "symmetry": "Ag", "relative_intensity": null, "raman_active": true, "kinetic_energy": "Mg 97%"}, {"frequency_cm-1": 260, "symmetry": "B3u (∥ a)", "relative_intensity": 0, "raman_active": false, "kinetic_energy": "Mg 74%"}, {"frequency_cm-1": 261, "symmetry": "B1u (∥ c)", "relative_intensity": 0, "raman_active": false, "kinetic_energy": "Mg 68%, O 19%"}, {"frequency_cm-1": 265, "symmetry": "B2u (∥ b)", "relative_intensity": 2, "raman_active": false, "kinetic_energy": "Mg 66%, O 26%"}, {"frequency_cm-1": 271, "symmetry": "B3u (∥ a)", "relative_intensity": 0, "raman_active": false, "kinetic_energy": "Mg 66%, Ca 18%"}, {"frequency_cm-1": 279, "symmetry": "B1u (∥ c)", "relative_intensity": 10, "raman_active": false, "kinetic_energy": "O 52%, Mg 44%"}, {"frequency_cm-1": 280, "symmetry": "B3u (∥ a)", "relative_intensity": 0, "raman_active": false, "kinetic_energy": "Mg 90%"}, {"frequency_cm-1": 282, "symmetry": "B1u (∥ c)", "relative_intensity": 2, "raman_active": false, "kinetic_energy": "Mg 77%, O 18%"}, {"frequency_cm-1": 284, "symmetry": "B2u (∥ b)", "relative_intensity": 0, "raman_active": false, "kinetic_energy": "Mg 84%, O 16%"}, {"frequency_cm-1": 290, "symmetry": "B2u (∥ b)", "relative_intensity": 6, "raman_active": false, "kinetic_energy": "O 53%, Mg 38%"}, {"frequency_cm-1": 304, "symmetry": "B1g", "relative_intensity": null, "raman_active": true, "kinetic_energy": "Mg 94%"}, {"frequency_cm-1": 304, "symmetry": "B2g", "relative_intensity": null, "raman_active": true, "kinetic_energy": "Mg 97%"}, {"frequency_cm-1": 305, "symmetry": "Au", "relative_intensity": null, "raman_active": false, "kinetic_energy": "Mg 98%"}, {"frequency_cm-1": 308, "symmetry": "B2u (∥ b)", "relative_intensity": 1, "raman_active": false, "kinetic_energy": "Mg 37%, O 29%, Ca 20%"}, {"frequency_cm-1": 311, "symmetry": "B1u (∥ c)", "relative_intensity": 0, "raman_active": false, "kinetic_energy": "O 67%, Mg 31%"}, {"frequency_cm-1": 311, "symmetry": "Ag", "relative_intensity": null, "raman_active": true, "kinetic_energy": "Mg 71%, O 29%"}, {"frequency_cm-1": 316, "symmetry": "B3g", "relative_intensity": null, "raman_active": true, "kinetic_energy": "O 67%, Mg 33%", "motion": "stretches Mg–O"}, {"frequency_cm-1": 316, "symmetry": "Ag", "relative_intensity": null, "raman_active": true, "kinetic_energy": "Mg 72%, O 28%"}, {"frequency_cm-1": 329, "symmetry": "B1u (∥ c)", "relative_intensity": 5, "raman_active": false, "kinetic_energy": "Mg 78%, O 15%"}, {"frequency_cm-1": 330, "symmetry": "Ag", "relative_intensity": null, "raman_active": true, "kinetic_energy": "Mg 98%"}, {"frequency_cm-1": 331, "symmetry": "B2u (∥ b)", "relative_intensity": 0, "raman_active": false, "kinetic_energy": "Mg 59%, O 31%"}, {"frequency_cm-1": 333, "symmetry": "B3u (∥ a)", "relative_intensity": 100, "raman_active": false, "kinetic_energy": "Mg 48%, O 48%", "motion": "stretches Mg–O"}, {"frequency_cm-1": 337, "symmetry": "Ag", "relative_intensity": null, "raman_active": true, "kinetic_energy": "Mg 99%"}, {"frequency_cm-1": 338, "symmetry": "B3u (∥ a)", "relative_intensity": 26, "raman_active": false, "kinetic_energy": "Mg 88%"}, {"frequency_cm-1": 339, "symmetry": "B1u (∥ c)", "relative_intensity": 27, "raman_active": false, "kinetic_energy": "Mg 49%, O 32%, Ca 18%"}, {"frequency_cm-1": 344, "symmetry": "B3u (∥ a)", "relative_intensity": 14, "raman_active": false, "kinetic_energy": "Mg 83%"}, {"frequency_cm-1": 346, "symmetry": "B1g", "relative_intensity": null, "raman_active": true, "kinetic_energy": "Mg 96%"}, {"frequency_cm-1": 347, "symmetry": "B2g", "relative_intensity": null, "raman_active": true, "kinetic_energy": "Mg 98%"}, {"frequency_cm-1": 352, "symmetry": "B2u (∥ b)", "relative_intensity": 6, "raman_active": false, "kinetic_energy": "Mg 76%, Ca 17%"}, {"frequency_cm-1": 352, "symmetry": "B3g", "relative_intensity": null, "raman_active": true, "kinetic_energy": "Mg 69%, O 31%", "motion": "stretches Mg–O"}, {"frequency_cm-1": 356, "symmetry": "B2g", "relative_intensity": null, "raman_active": true, "kinetic_energy": "O 75%, Mg 25%", "motion": "stretches Mg–O"}, {"frequency_cm-1": 358, "symmetry": "B3g", "relative_intensity": null, "raman_active": true, "kinetic_energy": "Mg 87%"}, {"frequency_cm-1": 358, "symmetry": "B1g", "relative_intensity": null, "raman_active": true, "kinetic_energy": "O 70%, Mg 30%", "motion": "stretches Mg–O"}, {"frequency_cm-1": 360, "symmetry": "B1u (∥ c)", "relative_intensity": 17, "raman_active": false, "kinetic_energy": "O 51%, Mg 43%", "motion": "stretches Mg–O"}, {"frequency_cm-1": 362, "symmetry": "B3u (∥ a)", "relative_intensity": 2, "raman_active": false, "kinetic_energy": "O 80%, Mg 18%", "motion": "stretches Mg–O"}, {"frequency_cm-1": 366, "symmetry": "B3u (∥ a)", "relative_intensity": 1, "raman_active": false, "kinetic_energy": "O 83%, Mg 16%", "motion": "stretches Mg–O"}, {"frequency_cm-1": 371, "symmetry": "B2u (∥ b)", "relative_intensity": 43, "raman_active": false, "kinetic_energy": "O 71%, Mg 27%", "motion": "stretches Mg–O"}, {"frequency_cm-1": 373, "symmetry": "B3g", "relative_intensity": null, "raman_active": true, "kinetic_energy": "Mg 65%, O 35%"}, {"frequency_cm-1": 374, "symmetry": "B1u (∥ c)", "relative_intensity": 64, "raman_active": false, "kinetic_energy": "O 66%, Mg 33%", "motion": "stretches Mg–O"}, {"frequency_cm-1": 378, "symmetry": "B2u (∥ b)", "relative_intensity": 74, "raman_active": false, "kinetic_energy": "O 54%, Mg 44%", "motion": "stretches Mg–O"}, {"frequency_cm-1": 382, "symmetry": "B3u (∥ a)", "relative_intensity": 0, "raman_active": false, "kinetic_energy": "Mg 81%, O 16%", "motion": "stretches Mg–O"}, {"frequency_cm-1": 388, "symmetry": "B3u (∥ a)", "relative_intensity": 0, "raman_active": false, "kinetic_energy": "O 86%", "motion": "stretches Mg–O"}, {"frequency_cm-1": 394, "symmetry": "B2u (∥ b)", "relative_intensity": 7, "raman_active": false, "kinetic_energy": "O 48%, Mg 46%", "motion": "stretches Mg–O"}, {"frequency_cm-1": 398, "symmetry": "B1u (∥ c)", "relative_intensity": 0, "raman_active": false, "kinetic_energy": "Mg 62%, O 34%", "motion": "stretches Mg–O"}, {"frequency_cm-1": 398, "symmetry": "B2g", "relative_intensity": null, "raman_active": true, "kinetic_energy": "O 97%", "motion": "stretches Mg–O"}, {"frequency_cm-1": 399, "symmetry": "B1g", "relative_intensity": null, "raman_active": true, "kinetic_energy": "O 96%", "motion": "stretches Mg–O"}, {"frequency_cm-1": 403, "symmetry": "Ag", "relative_intensity": null, "raman_active": true, "kinetic_energy": "O 85%"}, {"frequency_cm-1": 405, "symmetry": "B2u (∥ b)", "relative_intensity": 0, "raman_active": false, "kinetic_energy": "Mg 86%"}, {"frequency_cm-1": 407, "symmetry": "B3g", "relative_intensity": null, "raman_active": true, "kinetic_energy": "O 73%, Mg 27%", "motion": "stretches Mg–O"}, {"frequency_cm-1": 411, "symmetry": "B1u (∥ c)", "relative_intensity": 5, "raman_active": false, "kinetic_energy": "Mg 55%, O 40%", "motion": "stretches Mg–O"}, {"frequency_cm-1": 411, "symmetry": "B3g", "relative_intensity": null, "raman_active": true, "kinetic_energy": "Mg 57%, O 43%", "motion": "stretches Mg–O"}, {"frequency_cm-1": 414, "symmetry": "Au", "relative_intensity": null, "raman_active": false, "kinetic_energy": "O 98%", "motion": "stretches Mg–O"}, {"frequency_cm-1": 416, "symmetry": "B2u (∥ b)", "relative_intensity": 1, "raman_active": false, "kinetic_energy": "O 76%, Mg 22%", "motion": "stretches Mg–O"}, {"frequency_cm-1": 417, "symmetry": "Ag", "relative_intensity": null, "raman_active": true, "kinetic_energy": "Mg 66%, O 34%"}, {"frequency_cm-1": 422, "symmetry": "B3u (∥ a)", "relative_intensity": 0, "raman_active": false, "kinetic_energy": "O 92%"}, {"frequency_cm-1": 422, "symmetry": "B1u (∥ c)", "relative_intensity": 0, "raman_active": false, "kinetic_energy": "O 66%, Mg 33%"}, {"frequency_cm-1": 443, "symmetry": "B2u (∥ b)", "relative_intensity": 0, "raman_active": false, "kinetic_energy": "O 91%", "motion": "stretches Mg–O"}, {"frequency_cm-1": 454, "symmetry": "Ag", "relative_intensity": null, "raman_active": true, "kinetic_energy": "O 89%"}, {"frequency_cm-1": 455, "symmetry": "B2u (∥ b)", "relative_intensity": 0, "raman_active": false, "kinetic_energy": "O 87%", "motion": "stretches Mg–O"}, {"frequency_cm-1": 457, "symmetry": "B1u (∥ c)", "relative_intensity": 2, "raman_active": false, "kinetic_energy": "O 87%", "motion": "stretches Mg–O"}, {"frequency_cm-1": 459, "symmetry": "B3u (∥ a)", "relative_intensity": 0, "raman_active": false, "kinetic_energy": "O 99%", "motion": "stretches Mg–O"}, {"frequency_cm-1": 460, "symmetry": "B1g", "relative_intensity": null, "raman_active": true, "kinetic_energy": "O 99%"}, {"frequency_cm-1": 462, "symmetry": "B2g", "relative_intensity": null, "raman_active": true, "kinetic_energy": "O 99%"}, {"frequency_cm-1": 467, "symmetry": "B3g", "relative_intensity": null, "raman_active": true, "kinetic_energy": "O 91%", "motion": "stretches Mg–O"}, {"frequency_cm-1": 467, "symmetry": "B1u (∥ c)", "relative_intensity": 2, "raman_active": false, "kinetic_energy": "O 72%, Mg 25%"}, {"frequency_cm-1": 481, "symmetry": "B3g", "relative_intensity": null, "raman_active": true, "kinetic_energy": "O 100%", "motion": "stretches Mg–O"}, {"frequency_cm-1": 485, "symmetry": "B3u (∥ a)", "relative_intensity": 3, "raman_active": false, "kinetic_energy": "O 95%", "motion": "stretches Fe–O"}, {"frequency_cm-1": 496, "symmetry": "Ag", "relative_intensity": null, "raman_active": true, "kinetic_energy": "O 90%"}, {"frequency_cm-1": 515, "symmetry": "B1u (∥ c)", "relative_intensity": 2, "raman_active": false, "kinetic_energy": "O 88%"}, {"frequency_cm-1": 522, "symmetry": "B3u (∥ a)", "relative_intensity": 0, "raman_active": false, "kinetic_energy": "O 93%"}, {"frequency_cm-1": 524, "symmetry": "B2u (∥ b)", "relative_intensity": 1, "raman_active": false, "kinetic_energy": "O 95%"}, {"frequency_cm-1": 555, "symmetry": "B2u (∥ b)", "relative_intensity": 3, "raman_active": false, "kinetic_energy": "O 77%, Mg 17%"}, {"frequency_cm-1": 566, "symmetry": "B1u (∥ c)", "relative_intensity": 5, "raman_active": false, "kinetic_energy": "O 78%, Mg 19%"}, {"frequency_cm-1": 569, "symmetry": "B1u (∥ c)", "relative_intensity": 10, "raman_active": false, "kinetic_energy": "O 72%, Mg 27%", "motion": "stretches Mg–O"}, {"frequency_cm-1": 576, "symmetry": "B3g", "relative_intensity": null, "raman_active": true, "kinetic_energy": "O 74%, Mg 26%", "motion": "stretches Mg–O"}, {"frequency_cm-1": 576, "symmetry": "B2u (∥ b)", "relative_intensity": 12, "raman_active": false, "kinetic_energy": "O 90%", "motion": "stretches Fe–O"}, {"frequency_cm-1": 603, "symmetry": "B2u (∥ b)", "relative_intensity": 0, "raman_active": false, "kinetic_energy": "O 70%, Mg 29%"}, {"frequency_cm-1": 603, "symmetry": "B1u (∥ c)", "relative_intensity": 3, "raman_active": false, "kinetic_energy": "O 75%, Mg 22%"}, {"frequency_cm-1": 608, "symmetry": "Ag", "relative_intensity": null, "raman_active": true, "kinetic_energy": "O 75%, Mg 25%"}, {"frequency_cm-1": 639, "symmetry": "Ag", "relative_intensity": null, "raman_active": true, "kinetic_energy": "O 78%, Mg 22%"}, {"frequency_cm-1": 647, "symmetry": "B3u (∥ a)", "relative_intensity": 11, "raman_active": false, "kinetic_energy": "O 79%, Ca 21%"}, {"frequency_cm-1": 662, "symmetry": "Ag", "relative_intensity": null, "raman_active": true, "kinetic_energy": "O 85%, Mg 15%", "motion": "stretches Fe–O and Mg–O"}]}, "structure": {"cell": {"a": 4.289, "b": 8.482, "c": 8.532}, "sites": [["Ca", "1a", 0, 0, 0], ["Mg", "1c", 0, 0, 0.5], ["Mg", "1g", 0, 0.5, 0.5], ["Mg", "2o", 0.5, 0.2558, 0], ["Mg", "2p", 0.5, 0.2513, 0.5], ["Mg", "2s", 0.5, 0, 0.2561], ["Mg", "2t", 0.5, 0.5, 0.2502], ["Mg", "4u", 0, 0.2536, 0.2552], ["Fe", "1e", 0, 0.5, 0], ["O", "1b", 0.5, 0, 0], ["O", "1d", 0.5, 0, 0.5], ["O", "1f", 0.5, 0.5, 0], ["O", "1h", 0.5, 0.5, 0.5], ["O", "2m", 0, 0.2622, 0], ["O", "2n", 0, 0.2511, 0.5], ["O", "2q", 0, 0, 0.2635], ["O", "2r", 0, 0.5, 0.2601], ["O", "4v", 0.5, 0.25, 0.2495]], "relaxed_in": "r²SCAN+U (U = 2.5 eV on Fe)", "starting_structure": "a calculated one from the Materials Project"}, "ground_state": {"method": "r²SCAN+U", "program": "dft", "energy_above_hull_meV_per_atom": 42, "magnetic_order": "antiferromagnetic"}, "notes_on_the_results": {"notes": ["Those differ slightly, which adds to the error of any difference between the runs, and can by itself fail a check.", "The field's k-mesh was a little too coarse. So HSE06's response is corrected by half of the change that PBEsol+U shows from that mesh to a converged one, since HSE06's electronic permittivity changed by about that share in our tests. Uncorrected, the mean electronic permittivity is 3.11. In our tests HSE06's electronic permittivity was 5% below the measured one in MnO, and 7 to 25% below PBEsol+U's in four oxides.", "The Born charges, as means over directions and each element's atoms, are 2.38 for Ca, 2.01 for Mg, 2.07 for Fe and −2.03 for O. A line's dipole needn't follow from the mean Born charges, since their principal values run from −2.52 to −1.67 for O.", "The remaining notes are on the crystal's structure and ground state.", "The lowest calculated mixture of competing phases rests on the fitted energy of Fe, with which that metal's compounds are usually off by 0.1 eV for each of its atoms, and seldom by over 0.3. Alloys and other metal-rich compounds of Fe are left out in r²SCAN+U, and one of them might lower the mixture."]}, "run_times": {"this_property": ["r²SCAN+U finite-difference Γ-point phonons with their ground state (64 atoms, 3×3×3 k-mesh, spin-polarised): 59 min on 16 vCPUs (Intel Xeon).", "r²SCAN+U single point with Berry-phase polarisation, 49 runs (64 atoms, 3×3×3 k-mesh, spin-polarised): 29 s to 3.0 min each on 16 vCPUs, summing to 70 min.", "HSE06 single point (64 atoms, 4 k-points, spin-polarised): 4.7 min on 16 vCPUs (AMD EPYC).", "HSE06 DFPT permittivity and Born charges with their ground state (64 atoms, 4 k-points, spin-polarised): 40 min on 32 vCPUs (Intel Xeon).", "PBEsol+U single point, 2 runs (64 atoms, 3×3×3 k-mesh, spin-polarised): 27 to 44 s each on 4 vCPUs.", "PBEsol+U single point (64 atoms, 81 k-points, spin-polarised): 45 s on 16 vCPUs (Intel Xeon).", "PBEsol+U search for the lowest filling of the orbitals (64 atoms, 9 k-points, spin-polarised, light settings): 31 s on one H100 GPU.", "PBEsol+U single point with band energies, 2 runs (64 atoms, 81 k-points, spin-polarised): 52 s (bands at 33 k-points) and 56 s (bands at 8 k-points) on 16 vCPUs.", "PBEsol+U DFPT permittivity and Born charges with their ground state (64 atoms, 4 k-points, spin-polarised): 4.0 min on 16 vCPUs (Intel Xeon).", "PBEsol+U DFPT permittivity and Born charges with their ground state (64 atoms, 32 k-points, further k-points of its own for the field's response, spin-polarised): 3.2 min on 16 vCPUs (AMD EPYC).", "Together these used 60 vCPU-hours and 31 s of an H100."]}}